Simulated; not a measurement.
{"formula": "K2CdSi", "space_group": "Cmcm", "property": "effective masses", "method": {"name": "r²SCAN without spin–orbit coupling or phonons, as the bare bands' conductivity masses, averaged over each edge's carriers at 300 K", "program": "The DFT code and BoltzTraP2 26.3.1"}, "notes": ["A carrier's mass is the harmonic mean over directions.", "The distance to the next band is the least at one k-point, among the states within 0.1 eV of the edge.", "Coordinates of k are in the reciprocal axes of the conventional cell."], "caution": "Some of these results are doubtful; see the notes after them.", "values": {"electron_mass_mₑ": 0.57, "electron_masses_by_direction_mₑ": {"along c": 0.32, "along a": 0.66, "along b": 1.8}, "electron_density_of_states_mass_mₑ": 0.77, "effective_density_of_conduction_states_at_300_K_per_cm3": 1.7e+19, "conduction_bottom_at": "Γ", "distance_to_the_next_conduction_band_eV": 0.7, "hole_mass_mₑ": 0.96, "hole_masses_by_direction_mₑ": {"along a": 0.67, "along c": 0.8, "along b": 2.5}, "hole_density_of_states_mass_mₑ": 1.0, "effective_density_of_valence_states_at_300_K_per_cm3": 2.6e+19, "valence_top_at": "zone-boundary point k = (1, 0, 0)", "distance_to_the_next_valence_band_eV": 0.73}, "structure": {"cell": {"a": 10.481, "b": 8.093, "c": 6.258}, "sites": [["K", "8g", 0.17, 0.3615, 0.25], ["Cd", "4a", 0, 0, 0], ["Si", "4c", 0, 0.7512, 0.25]], "relaxed_in": "r²SCAN", "starting_structure": "a calculated one from the Alexandria database"}, "ground_state": {"method": "r²SCAN", "program": "dft", "energy_above_hull_meV_per_atom": 23, "magnetic_order": "none"}, "notes_on_the_results": {"notes": ["The gap of these bands, 0.25 eV, is well under HSE06's with spin–orbit coupling, 0.42, so their edges may be other states than the real ones, or have other shapes.", "The remaining notes are on the crystal's structure and ground state.", "In r²SCAN, a gap as narrow as this crystal's is often half the real one, or less."], "on_the_method": {"known_error": "These bands' gap is far from HSE06's, which our tests don't cover, and a light band's mass can then be off by a factor of two or more."}}, "run_times": {"this_property": ["r²SCAN single point with band energies (8 atoms, 105 k-points, bands at 42 k-points): 17 s on 4 vCPUs (Intel Xeon).", "r²SCAN single point with band energies, 5 runs (8 atoms, 105 k-points): from 10 s (bands at 251 k-points) to 12 s (bands at 320 k-points) on 16 vCPUs (Intel Xeon), summing to 54 s.", "BoltzTraP2, band interpolation and Boltzmann transport (8 atoms, 3 bands, 734 irreducible k-points): 20 s on 4 vCPUs (AMD EPYC).", "Together these used 17 vCPU-minutes."]}}